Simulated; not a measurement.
{"formula": "CoZn4", "space_group": "I4/mmm", "property": "relaxed structure and formation energy", "method": {"name": "r²SCAN", "program": "dft", "known_error": "On magnetic metals in our tests, it missed measured formation enthalpies by 0.08 eV per atom and volumes by 2% on average. Its competing phases and elements may have used any of our builds. Put on one zero, their energies agreed within 0.13 meV per atom in nine of ten, but about one magnetic run in fifty ended in another state."}, "notes": ["A learned potential took the relaxation's first steps, and DFT finished it. No distortion of lower symmetry was looked for, except any that an order of spins or orbitals brings, so the crystal may be unstable against one.", "The hull is built from a list of measured and predicted phases of these elements, in the same method. Most of those were relaxed by a learned potential and then loosely by DFT, which in a few left the potential's cell as it was.", "In our tests the cohesive energies of 22 transition metals missed by 0.4 eV per atom on average, and a compound carries its elements' errors in proportion.", "The states at the Fermi level are averaged over about 0.1 eV.", "A label such as Zn1 counts that element's sites, in the structure's order.", "The formation energy is relative to ferromagnetic fcc Co (lower in r²SCAN than its usual form) and hcp Zn.", "r²SCAN puts the magnetic metals Cr, Fe and Co too low in energy beside many of their compounds, so one that has been made can seem unstable, most of all where that element is among its competing phases. In our tests, the formation energies of CoSb, Co₂P, Zr₂Co, HfCo₂, FeGe, FeSi and Cr₃Si lay about 0.1 to 0.2 eV per atom above measured ones, but those of Pt's alloys with Cr or Fe (CrPt₃, FePt, FePt₃ and Fe₃Pt) lay about as far below.", "r²SCAN can give a metal moments that are too large, or that the real one lacks, and can choose the wrong order."], "values": {"formation_energy_eV_per_atom": 0.022, "energy_above_hull_meV_per_atom": 88, "cohesive_energy_eV_per_atom": 2.1, "band_gap_eV": 0.0, "states_at_fermi_level_per_eV_per_atom": 0.23, "unenhanced_sommerfeld_coefficient_mJ_per_K2_per_mol_of_atoms": 0.54, "density_g_per_cm3": 8.05, "volume_Å3_per_atom": 13.21, "magnetic_order": "antiferromagnetic", "kind_of_order_is_decided_in_this_method": true, "net_moment_μB_per_formula_unit": 0.0, "dimensions_of_bonding": 3, "is_polar": false, "nearest_neighbours_Å": {"Co–Zn": 2.51, "Zn–Zn": 2.62}, "neighbours": {"Co": "10 Zn (8 at 2.51 and 2 at 2.85 Å)", "Zn1": "13 Zn (8 at 2.62 to 2.65 and 5 at 3.02 to 3.10 Å) and 1 Co at 2.85 Å", "Zn2": "4 Co at 2.51 Å and 10 Zn (5 at 2.62 to 2.63 and 5 at 3.02 to 3.10 Å)"}, "shortest_distances_of_other_pairs_Å": {"Co–Co": 3.02}, "lowest_mixture_of_other_formulas": [{"formula": "Co2Zn11", "space_group": "I-43m", "share_of_atoms": 0.812, "formation_energy_eV_per_atom": -0.065, "structure_is_from": "the Materials Project"}, {"formula": "Co2Zn3", "space_group": "P4_132", "share_of_atoms": 0.188, "formation_energy_eV_per_atom": -0.069, "structure_is_from": "our own calculations"}], "energy_above_that_mixture_meV_per_atom": 88}, "structure": {"cell": {"a": 3.016, "c": 14.528}, "sites": [["Co", "2a", 0, 0, 0], ["Zn", "4e", 0, 0, 0.1959], ["Zn", "4e", 0, 0, 0.4093]], "relaxed_in": "r²SCAN", "before_relaxation": {"source": "a calculated one from the Alexandria database", "space_group": "I4/mmm", "cell": {"a": 3.016, "c": 15.025}, "sites": [["Co", "2a", 0, 0, 0], ["Zn", "4e", 0, 0, 0.1934], ["Zn", "4e", 0, 0, 0.4132]]}}, "notes_on_the_results": {"notes": ["Another structure of this formula, one from Alexandria in space group I4/m, lies 48 meV per atom below the crystal. That structure has a formation energy of −0.026 eV per atom and 13.0 Å³ per atom, and is listed with 5 atoms in its primitive cell. On its own mesh of k-points, that structure's gap is zero in r²SCAN."]}, "run_times": {"relaxation_and_ground_state": ["The learned potential PET-OMat, first guess at the structure, which DFT may not use (5 atoms): 8 s on 4 vCPUs (AMD EPYC).", "r²SCAN single point, 11 runs: from 6 s (5 atoms, 128 k-points, spin-polarised) to 22 s (5 atoms, 1,600 k-points, spin-polarised) on 4 vCPUs (Intel Xeon), summing to 2.4 min.", "r²SCAN single point, 6 runs (spin-polarised): from 9 s (20 atoms, 288 k-points, light settings) to 46 s (20 atoms, 300 k-points, light settings) on 16 vCPUs, summing to 2.2 min.", "r²SCAN relaxation, 2 runs (5 atoms, 576 k-points, spin-polarised, 6 steps): 19 s each on 4 vCPUs (Intel Xeon).", "r²SCAN relaxation, 3 runs (spin-polarised): from 12 s (5 atoms, 1,600 k-points, 6 steps) to 26 s (10 atoms, 672 k-points, 7 steps) on 16 vCPUs (Intel Xeon), summing to 54 s.", "r²SCAN single point (10 atoms, 400 k-points, spin-polarised, light settings): 2.3 min on 4 vCPUs (Intel Xeon).", "r²SCAN single point with band energies (10 atoms, 672 k-points, bands at 286 k-points, spin-polarised): 38 s on 16 vCPUs (Intel Xeon).", "Together these used 81 vCPU-minutes."]}}